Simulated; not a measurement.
{"property": "how strain changes a hop's barrier", "host": "fluorite-type NiSi2", "formula": "NiSi2", "defect": "P on a site of Si paired with a vacancy of Si", "symbol": "P_Si–v_Si", "method": "Plane-wave PAW DFT, in a supercell of 96 sites with 4×4×4 k-points, Methfessel–Paxton smearing of 0.2 eV and the defect's own symmetry, at 0 K and without vibrations, dispersion or spin–orbit coupling. The starts are the lowest form and the highest saddle of the lowest path for long-range travel that a search with elastic bands had found in r²SCAN, without strain and with an older build. That path keeps the vacancy within 3.9 Å of the guest. PBEsol relaxed the atoms to 0.005 eV/Å without strain, and to 0.01 at each strain of the series. The saddle, to twice those forces, came from a minimum-mode search on 2×2×2 k-points that tested its curvature and order once but not its ends, and was mostly followed by relaxations across that mode and our own Newton steps along it. r²SCAN and RPBE each moved the atoms again, without strain. Each method has its own lattice and elastic constants, and its cutoff's middle is 390 eV in PBEsol, 570 eV in r²SCAN and 390 eV in RPBE. Each relaxed cell was searched for lower electronic states of that symmetry. A strained one starts from the unstrained structure and magnetic order, so another form may come lower under strain. Dipoles come from the stress less the perfect supercell's, averaged over the defect's own symmetry.", "known_error": "This kind missed its check against measurements. The main methods missed five measured migration volumes, all small and four of them in metals, by 93% of their mean size on average, and one in its sign. PBEsol came within 15% on average of ten activation volumes of diffusion in Cu, Ag, Au and Al, but those are mostly the vacancy's formation. Five interstitials' anisotropies at rest in bcc metals came within 4% on average, though four were measured only as one range. No compound or saddle's anisotropy was checked. The k-mesh suits the barrier and the migration volume, in which its error mostly cancels, but is coarse for each state's own relaxation volume and dipole. ", "definitions": "Strain and stress are positive in tension. The conventional cell's a lies along x and its b in the plane of x and y, and tensors are listed as xx, yy, zz, yz, xz and xy. The elastic dipole is minus the formation energy's slope in the strain, with the atoms' chemical potentials fixed. The relaxation volume is that energy's slope in the pressure, where 1 Å³ is 6.24 meV/GPa. It's the crystal's change of volume at a fixed number of sites. An atom's listed neighbours are only its nearest, and may leave out bonds that are over about a tenth longer. So these volumes and the series leave out the new site that a vacancy's atom may take elsewhere, which its formation volume and enthalpy would include. The barrier is the saddle's energy over the lowest form's, which needn't lie beside it, and leaves out the defect's formation. The migration dipole is the saddle's less the mean over the lowest form's orientations, and a positive migration volume means that pressure raises the barrier. Under biaxial strain the crystal is a film on the named plane with a free face, and under uniaxial stress a bar along the named direction with free sides, both by linear elasticity. Slopes are for the printed orientation under each equivalent plane or direction. The series takes at each sign the one that lowers the energy most, as if the defect could turn, and does so for the form and the saddle separately, so it gives the easiest copy of this hop, which needn't be enough for long-range travel. The barrier's slopes hold only while a strain splits the lowest form's orientations by less than kT.", "notes": [], "host_crystal": {"space_group": "Fm-3m", "a_b_c_Å": {"PBEsol": [5.39, 5.39, 5.39], "r²SCAN": [5.386, 5.386, 5.386], "RPBE": [5.479, 5.479, 5.479]}, "volume_per_atom_Å3": {"PBEsol": 13.05, "r²SCAN": 13.02, "RPBE": 13.7}, "bulk_modulus_GPa": {"PBEsol": 160, "r²SCAN": 162, "RPBE": 138}, "elastic_constants_in_PBEsol_GPa": {"C11": 198, "C12": 141, "C44": 81}}, "lowest_form": {"structure_in_PBEsol": {"point_group_within_0.04_Å": "mm2", "in_words": "One P has 4 Ni at 2.30 to 2.37 Å, and lies on a site of Si, which in the perfect crystal has 4 neighbours at a mean 2.33 Å. A site of Si, which in the perfect crystal has 4 neighbours at a mean 2.33 Å, is empty, with 4 Ni at 2.42 to 2.43 Å from its middle.", "nearest_atoms_Å": ["P 0.00 0.00 -1.28", "Ni 1.40 -1.40 -0.12", "Ni -1.40 1.40 -0.12", "Ni -1.32 -1.32 -2.75", "Ni 1.32 1.32 -2.75", "Ni 1.40 1.40 2.68", "Ni -1.40 -1.40 2.68"]}, "Bader_charges_and_volumes_in_PBEsol": "P -0.26 e and 16.7 Å³; the perfect host's Ni -0.98 e and 13.4 Å³; the perfect host's Si +0.49 e and 12.9 Å³", "elastic_dipole_eV": {"PBEsol": [-8.9, -8.9, -10.3, 0.0, 0.0, -0.5], "r²SCAN": [-8.6, -8.6, -10.4, 0.0, 0.0, -0.7], "RPBE": [-7.2, -7.2, -8.4, 0.0, 0.0, -0.8]}, "relaxation_volume_Å3": {"PBEsol": -9.3, "r²SCAN": -9.2, "RPBE": -8.9}}, "saddle": {"structure_in_PBEsol": {"point_group_within_0.04_Å": "1", "in_words": "One P has 4 Ni at 2.29 to 2.37 Å, and lies on a site of Si, which in the perfect crystal has 4 neighbours at a mean 2.33 Å. One Si lies between the sites, with 2 Ni at 2.14 Å. A site of Si, which in the perfect crystal has 4 neighbours at a mean 2.33 Å, is empty, with 4 Ni at 2.33 to 2.50 Å from its middle. A site of Si, which in the perfect crystal has 4 neighbours at a mean 2.33 Å, is empty, with 4 Ni at 2.35 to 2.50 Å from its middle.", "nearest_atoms_Å": ["P -0.05 1.02 -2.04", "Si 0.17 -0.32 0.84", "Ni -1.57 -0.35 2.08", "Ni 1.41 -0.34 -0.91", "Ni -1.44 2.39 -0.79", "Ni 1.31 2.31 1.97", "Ni 1.32 -3.02 1.98", "Ni -1.39 -0.33 -3.43", "Ni 1.29 2.37 -3.45", "Ni -1.45 -3.09 -0.78"]}, "Bader_charges_and_volumes_in_PBEsol": "P -0.26 e and 16.2 Å³; Si +0.64 e and 15.1 Å³", "elastic_dipole_eV": {"PBEsol": [-5.8, -7.8, -7.1, -0.4, -1.4, 0.0], "r²SCAN": [-4.9, -7.1, -6.8, -0.4, -1.2, -0.2], "RPBE": [-4.3, -6.6, -5.4, -0.3, -1.2, -0.3]}, "relaxation_volume_Å3": {"PBEsol": -6.9, "r²SCAN": -6.2, "RPBE": -6.3}}, "hop": {"largest_moves_between_its_ends": "Si by (0.0, 2.5, 0.0) Å", "barrier_eV": {"PBEsol": 1.3, "r²SCAN": 1.45, "RPBE": 1.27}, "migration_dipole_eV": {"PBEsol": [3.5, 1.5, 2.2, -0.4, -1.4, 0.0], "r²SCAN": [4.4, 2.1, 2.5, -0.4, -1.2, -0.2], "RPBE": [3.3, 1.0, 2.2, -0.3, -1.2, -0.3]}, "migration_volume_Å3": {"PBEsol": 2.4, "r²SCAN": 3.0, "RPBE": 2.5}, "slopes_of_the_barrier": {"meV_per_%_of_biaxial_strain": {"(0 0 1)": {"PBEsol": -19, "r²SCAN": -30, "RPBE": -12}, "(0 1 0)": {"PBEsol": -36, "r²SCAN": -39, "RPBE": -41}, "(1 0 0)": {"PBEsol": 13, "r²SCAN": 14, "RPBE": 15}}, "meV_per_%_of_strain_under_uniaxial_stress": {"[1 0 0]": {"PBEsol": -20, "r²SCAN": -25, "RPBE": -20}, "[0 1 0]": {"PBEsol": 9, "r²SCAN": 7, "RPBE": 13}, "[0 0 1]": {"PBEsol": -1, "r²SCAN": 2, "RPBE": -4}}}, "classical_rates_with_an_assumed_prefactor_of_1e13_per_s": {"at_400_°C": {"log10_of_hops_per_s": {"PBEsol": 3.3, "r²SCAN": 2.1, "RPBE": 3.5}, "factor_at_1_GPa_of_pressure": {"PBEsol": 0.77, "r²SCAN": 0.73, "RPBE": 0.76}, "range_of_the_methods_in_decades": 1.3}}}, "agreement_of_the_methods": "Each of the defect's volumes and slopes has 3 methods. Of the 8 that aren't close to zero, they agree on every sign, and their range is a median 18% of the largest size.", "series_in_PBEsol": {"hydrostatic_pressure": {"volume_change_%": [-1.5, 0.0, 1.5], "pressure_GPa": [2.49, 0.0, -2.32], "lowest_form": {"mean_distance_from_P_to_its_4_nearest_Ni_Å": [2.322, 2.335, 2.347], "mean_distance_from_an_empty_site_of_Si_to_its_neighbours_Å": [2.409, 2.426, 2.442]}, "saddle": {"mean_distance_from_P_to_its_4_nearest_Ni_Å": [2.322, 2.334, 2.346], "mean_distance_from_an_empty_site_of_Si_to_its_neighbours_less_any_that_has_left_its_site_Å": [2.423, 2.439, 2.455]}, "barrier_eV": [1.338, 1.302, 1.265]}, "biaxial_strain_on_(0 0 1)_unless_another_is_named": {"strain_%": [-2.0, -1.0, 0.0, 1.0, 2.0], "stress_GPa": [-3.0, -1.44, 0.0, 1.37, 2.76], "volume_change_per_unit_strain": 0.57, "lowest_form": {"plane": ["(0 1 0)", "(0 1 0)", null, "(0 0 1)", "(0 0 1)"], "mean_distance_from_P_to_its_4_nearest_Ni_Å": [2.325, 2.33, 2.335, 2.34, 2.345], "mean_distance_from_an_empty_site_of_Si_to_its_neighbours_Å": [2.413, 2.419, 2.426, 2.433, 2.437]}, "saddle": {"plane": ["(1 0 0)", "(1 0 0)", null, "(0 1 0)", "(0 1 0)"], "mean_distance_from_P_to_its_4_nearest_Ni_Å": [2.324, 2.33, 2.334, 2.336, 2.337], "mean_distance_from_an_empty_site_of_Si_to_its_neighbours_less_any_that_has_left_its_site_Å": [2.42, 2.43, 2.439, 2.438, 2.435]}, "barrier_eV": [1.286, 1.297, 1.302, 1.281, 1.235]}, "uniaxial_stress_along_[1 0 0]_unless_another_is_named": {"strain_%": [-1.0, 0.0, 1.0], "stress_GPa": [-0.8, 0.0, 0.81], "volume_change_per_unit_strain": 0.17, "lowest_form": {"direction": ["[0 0 1]", null, "[1 0 0]"], "mean_distance_from_P_to_its_4_nearest_Ni_Å": [2.334, 2.335, 2.336], "mean_distance_from_an_empty_site_of_Si_to_its_neighbours_Å": [2.424, 2.426, 2.428]}, "saddle": {"direction": ["[0 1 0]", null, "[1 0 0]"], "mean_distance_from_P_to_its_4_nearest_Ni_Å": [2.331, 2.334, 2.336], "mean_distance_from_an_empty_site_of_Si_to_its_neighbours_less_any_that_has_left_its_site_Å": [2.433, 2.439, 2.439]}, "barrier_eV": [1.304, 1.302, 1.288]}}, "run_times": ["PBEsol relaxation and search for lower states of the perfect supercell, in the DFT code (96 atoms): 49 s on 16 vCPUs (AMD EPYC).", "PBEsol relaxation and search for lower states, in the DFT code (95 atoms): 153 s on 16 vCPUs (AMD EPYC).", "PBEsol relaxations and searches for lower states under strain of the perfect supercell, in the DFT code, 7 runs (96 atoms): 61 to 179 s each on 16 vCPUs (AMD EPYC).", "PBEsol relaxations and searches for lower states under strain, in the DFT code, 3 runs (95 atoms): 245 to 588 s each on 16 vCPUs (AMD EPYC).", "PBEsol saddle search, in the DFT code (95 atoms): 160 s on 16 vCPUs (AMD EPYC).", "PBEsol saddle search and search for lower states, in the DFT code (95 atoms): 286 s on 16 vCPUs (AMD EPYC).", "PBEsol saddle searches and searches for lower states under strain, in the DFT code, in which at least one calculation stopped for want of memory (95 atoms): 617 s on 16 vCPUs (AMD EPYC).", "PBEsol saddle searches and searches for lower states under strain, in the DFT code (95 atoms): 456 s on 32 vCPUs (AMD EPYC).", "PBEsol saddle searches and searches for lower states under strain, in the DFT code, 2 runs (95 atoms): 536 to 1,400 s each on 16 vCPUs (AMD EPYC).", "r²SCAN relaxation and search for lower states of the perfect supercell, in the DFT code (96 atoms): 98 s on 16 vCPUs (AMD EPYC).", "r²SCAN relaxation and search for lower states, in the DFT code (95 atoms): 283 s on 16 vCPUs (AMD EPYC).", "r²SCAN saddle search and search for lower states, in the DFT code, in which at least one calculation stopped for want of memory (95 atoms): 278 s on 16 vCPUs (AMD EPYC).", "r²SCAN saddle search and search for lower states, in the DFT code (95 atoms): 459 s on 32 vCPUs (AMD EPYC).", "RPBE relaxation and search for lower states of the perfect supercell, in the DFT code (96 atoms): 31 s on 16 vCPUs (AMD EPYC).", "RPBE relaxation and search for lower states, in the DFT code (95 atoms): 142 s on 16 vCPUs (AMD EPYC).", "RPBE saddle search and search for lower states, in the DFT code, in which at least one calculation stopped for want of memory (95 atoms): 260 s on 16 vCPUs (AMD EPYC).", "RPBE saddle search and search for lower states, in the DFT code (95 atoms): 189 s on 32 vCPUs (AMD EPYC)."]}